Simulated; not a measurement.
{"formula": "Ba2Au5Ga2", "space_group": "P4/mmm", "property": "Bader charges", "method": {"name": "r²SCAN, with Bader's analysis of the density", "program": "our DFT code", "known_error": "In our tests on over 100 crystals, our DFT code's and VASP's mean charges of an element differed by 0.01 e in the median, and by about 0.3 e at most, in perchlorates, where our DFT code's match a calculation with all the electrons."}, "notes": ["Sites are numbered by element in the order of the structure's list, and are given only where an element's atoms differ by 0.05 e or more.", "A Bader charge is not an oxidation state: in a salt it's usually smaller, and in an alloy it also counts how the atoms share the space.", "Our own script averages the atoms' charges, and gives any maximum of the density on a bond between two like atoms of a non-metal or metalloid to those atoms.", "Electrons between the atoms, as in an electride, count as an atom's unless the density has a maximum there.", "The values leave out spin–orbit coupling."], "values": {"mean_charges_e": {"Ba": 1.38, "Au": -0.72, "Ga": 0.41}, "charges_of_unlike_sites_e": {"Au1": -0.58, "Au2": -0.75}, "mean_basin_volumes_Å3": {"Ba": 24.8, "Au": 27.2, "Ga": 17.4}}, "structure": {"cell": {"a": 4.978, "c": 8.89}, "sites": [["Ba", "1a", 0, 0, 0], ["Ba", "1b", 0, 0, 0.5], ["Au", "1c", 0.5, 0.5, 0], ["Au", "4i", 0, 0.5, 0.2462], ["Ga", "2h", 0.5, 0.5, 0.3215]], "relaxed_in": "r²SCAN", "starting_structure": "a calculated one from the Alexandria database"}, "ground_state": {"method": "r²SCAN", "program": "our DFT code", "energy_above_hull_meV_per_atom": 108, "magnetic_order": "none"}, "run_times": {"this_property": ["Our DFT code, r²SCAN single point with Bader charges (9 atoms, 384 k-points): 51 s on 4 vCPUs (Intel Xeon)."]}}